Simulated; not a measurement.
{"formula": "C8H20N2O2Sn", "space_group": "Aea2", "property": "Mössbauer parameters", "of": {"nucleus": "119Sn"}, "method": {"name": "r²SCAN+rVV10", "program": "dft", "known_error": "In our tests its isomer shifts missed 27 measured ones by 0.12 mm/s on average, and its splittings were typically a quarter off, and too large for tin(II)."}, "notes": ["The parameters are for atoms at rest. Velocities are for the γ ray of 23.87 keV. The splitting has the sign of eQVzz, for the excited level's tabulated quadrupole moment Q of −132 mb (Stone, IAEA, INDC(NDS)-0833, 2021).", "The isomer shift is against CaSnO₃ or SnO₂, from the density at the nucleus by a straight line that is fitted to the measured shifts of 27 sites. How well it ranks similar crystals hasn't been tested.", "Spin–orbit coupling is left out, which can move the gradients at and beside Sn. In our tests it moved some heavy elements' by next to nothing, and Bi's in Bi₂Se₃ by over half.", "The remaining notes are on the crystal's structure and ground state.", "In a crystal of molecules, the gap in r²SCAN+rVV10 was typically 35 to 45% narrower than by G₀W₀ in our tests."], "values": {"sites": {"Sn": {"isomer_shift_mm_per_s": 2.64, "quadrupole_splitting_mm_per_s": 2.41, "Vzz_1e21_V_per_m2": -27.9, "asymmetry": 0.51, "Vzz_axis": "along c"}}}, "structure": {"cell": {"a": 11.47, "b": 10.006, "c": 9.951}, "sites": [["N", "8b", 0.0893, 0.2112, 0], ["H", "8b", 0.0298, 0.1476, 0.4261], ["H", "8b", 0.0619, 0.212, 0.5881], ["H", "8b", 0.0527, 0.4073, 0.0672], ["H", "8b", 0.0751, 0.1665, 0.2025], ["H", "8b", 0.1327, 0.2807, 0.8073], ["H", "8b", 0.208, 0.2488, 0.1581], ["H", "8b", 0.2345, 0.0057, 0.2142], ["H", "8b", 0.2341, 0.3281, 0.936], ["H", "8b", 0.2305, 0.1618, 0.8749], ["H", "8b", 0.2209, 0.0429, 0.5494], ["Sn", "4a", 0, 0, 0.9262], ["C", "8b", 0.0079, 0.3216, 0.022], ["C", "8b", 0.1446, 0.1722, 0.1276], ["C", "8b", 0.1768, 0.2484, 0.899], ["C", "8b", 0.2013, 0.0352, 0.1145], ["O", "8b", 0.123, 0.4396, 0.5672]], "relaxed_in": "r²SCAN+rVV10", "starting_structure": "a measured one from the Crystallography Open Database"}, "ground_state": {"method": "r²SCAN+rVV10", "program": "dft", "energy_above_hull_meV_per_atom": 153, "magnetic_order": "none"}, "notes_on_the_results": {"notes": ["By Löwdin's projections, Sn's valence shell holds 1.67 s and 1.58 p electrons, of which the p orbital along the axis of Vzz holds 0.79 electrons, and the two across it 0.40 each on average. These counts move charge from anions to cations, so they compare only between sites with like neighbours, and to about 0.03 electron. In our tests such counts followed large changes of a gradient, but not always those of about 10%. In a few test crystals an s electron was worth about +3.6 mm/s of shift, and a p electron −0.4."]}, "run_times": {"this_property": ["r²SCAN+rVV10 single point with electric field gradients (66 atoms, 72 k-points): 22 s on 16 vCPUs (AMD EPYC).", "r²SCAN+rVV10 single point (66 atoms, 72 k-points): 24 s on 16 vCPUs (AMD EPYC).", "Together these used 12 vCPU-minutes."]}}